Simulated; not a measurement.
{"formula": "Hf2Mn3Ga", "space_group": "R-3m", "property": "magnetic ground state among collinear orders", "method": {"name": "r²SCAN", "program": "dft", "known_error": "On metals of V to Ni other than oxides and halides in our tests, it told rightly whether a magnet has a net moment or is an antiferromagnet in 82 of 96, made strong magnets' net moments 14% too large on average, and gave moments to 13 of 22 that have no magnetic order. Its competing phases and elements may have used any of our builds. Put on one zero, their energies agreed within 0.13 meV per atom in nine of ten, but about one magnetic run in fifty ended in another state."}, "notes": ["The moments are spins alone, and a site's is that within a sphere whose radius is about 0.4 of its atom's shortest bond.", "The values with spin–orbit coupling rest on a further run, with no atom moved and the spins started along c. All the others leave it out.", "Plain r²SCAN's moments in the antiferromagnetic metals that we tested were about right where the measured ones are large, but 1 to 2 μB too high where those are about 2 μB or less. Plain r²SCAN also gives moments, small or large, to many metals that have no magnetic order.", "r²SCAN's large moments on Mn made several metals' volumes over 5% too large in our tests."], "caution": "Some of these results are doubtful; see the notes after them.", "structure": {"cell": {"a": 5.166, "c": 12.635}, "sites": [["Hf", "6c", 0, 0, 0.3791], ["Mn", "9d", 0.5, 0, 0.5], ["Ga", "3a", 0, 0, 0]], "relaxed_in": "r²SCAN", "starting_structure": "a calculated one from the Alexandria database"}, "values": {"magnetic_order": "antiferromagnetic", "kind_of_order_is_decided_in_this_method": true, "net_moment_μB_per_formula_unit": 0.0, "site_moments_μB": {"Hf": [0.13, -0.13], "Mn": [3.29, -3.29, 3.17, -3.17]}, "with_spin_orbit": {"sizes_of_spin_moments_μB": {"Mn": {"from": 3.17, "to": 3.29}}}, "without_it_on_the_same_k_points": {"sizes_of_spin_moments_μB": {"Mn": {"from": 3.18, "to": 3.29}}}, "list_of_orders": [{"order": "the ground state's order (spins opposed in 2/3 of the Mn–Mn pairs at 2.63 Å, 1/3 at 4.42 Å and 2/3 at 4.55 Å)", "energy_meV_per_magnetic_atom": -23}, {"order": "parallel spins on Mn with Hf opposed", "energy_meV_per_magnetic_atom": 0}, {"order": "spins opposed in 2/3 of the Mn–Mn pairs at 2.63 Å, 2/3 at 4.42 Å and 1/3 at 4.55 Å", "energy_meV_per_magnetic_atom": 4.6}, {"order": "spins opposed in 2/3 of the Mn–Mn pairs at 2.63 Å, 2/3 at 4.42 Å and 2/3 at 4.55 Å", "energy_meV_per_magnetic_atom": 17.1}]}, "ground_state": {"method": "r²SCAN", "program": "dft", "energy_above_hull_meV_per_atom": 14}, "notes_on_the_results": {"notes": ["By their coarse meshes of k-points, the list's energies can be several meV off.", "Spins are opposed in 2/3 of the Mn–Mn pairs at 2.58 Å.", "This is the lowest state found from nine collinear starts. The list's distances and energies, per Mn, are from rougher runs with fewer k-points, on the structure relaxed from parallel spins. With the two compared states relaxed and with the full k-points, this state lies 62 meV per Mn below the state whose large Mn spins are parallel. The list leaves out further states, from +28 up.", "By our own fit to the orders' energies, the Mn–Mn pairs at 2.63 Å favour opposed spins, yet this order has 1/3 of them parallel. So a non-collinear order, which this search leaves out, is likely to be lower.", "In its magnetic order, a distortion strains the crystal by up to 2.0% and shifts atoms by up to 0.02 Å, which is averaged out in the structure that is given."]}}